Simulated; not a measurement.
{"formula": "Na2LiZnCl5", "space_group": "Cmc2_1", "property": "relaxed structure and formation energy", "method": {"name": "r²SCAN", "program": "dft", "known_error": "On oxides and halides in our tests, it missed measured formation enthalpies by 0.07 eV per atom and volumes by 1% on average. Its competing phases and elements may have used any of our builds. Put on one zero, their energies agreed within 0.13 meV per atom in nine of ten, but about one magnetic run in fifty ended in another state."}, "notes": ["The hull is built from a list of measured and predicted phases of these elements, in the same method. Most of those were relaxed by a learned potential and then loosely by DFT, which in a few left the potential's cell as it was.", "A label such as Na1 counts that element's sites, in the structure's order.", "The formation energy is relative to bcc Na, bcc Li, hcp Zn and Cl₂ molecules.", "Our list of phases has no other structure of this formula, so none was compared.", "The gap of a halide in r²SCAN is typically 25 to 35% too narrow, by our tests."], "caution": "Some of these results are doubtful; see the notes after them.", "structure": {"cell": {"a": 3.748, "b": 17.489, "c": 11.896}, "sites": [["Na", "4a", 0, 0.1371, 0], ["Na", "4a", 0, 0.1333, 0.3541], ["Li", "4a", 0, 0.219, 0.7169], ["Zn", "4a", 0, 0.4406, 0.1114], ["Cl", "4a", 0, 0.0409, 0.7176], ["Cl", "4a", 0, 0.2961, 0.347], ["Cl", "4a", 0, 0.3525, 0.6831], ["Cl", "4a", 0, 0.3173, 0.051], ["Cl", "4a", 0, 0.4942, 0.4515]], "relaxed_in": "r²SCAN", "before_relaxation": {"source": "a calculated one from the Alexandria database", "space_group": "Cmc2_1", "cell": {"a": 3.786, "b": 19.979, "c": 11.776}, "sites": [["Na", "4a", 0, 0.1339, 0], ["Na", "4a", 0, 0.1689, 0.3445], ["Li", "4a", 0, 0.2049, 0.7101], ["Zn", "4a", 0, 0.4462, 0.1002], ["Cl", "4a", 0, 0.049, 0.7145], ["Cl", "4a", 0, 0.3056, 0.3402], ["Cl", "4a", 0, 0.3244, 0.6739], ["Cl", "4a", 0, 0.3387, 0.0264], ["Cl", "4a", 0, 0.4737, 0.4695]]}}, "values": {"formation_energy_eV_per_atom": -1.817, "energy_above_hull_meV_per_atom": 51, "cohesive_energy_eV_per_atom": 3.12, "band_gap_eV": 4.82, "gap_is_direct": true, "least_direct_gap_eV": 4.82, "density_g_per_cm3": 2.52, "volume_Å3_per_atom": 21.66, "magnetic_order": "none", "dimensions_of_bonding": 3, "is_polar": true, "nearest_neighbours_Å": {"Zn–Cl": 2.22, "Li–Cl": 2.37, "Na–Cl": 2.78}, "neighbours": {"Na1": "7 Cl at 2.86 to 3.21 Å [1 more Cl at 3.76 Å]", "Na2": "8 Cl at 2.78 to 3.45 Å", "Li": "6 Cl (3 at 2.37 to 2.44 and 3 at 2.79 to 3.11 Å) [LiCl₆ octahedron, uneven bonds, angles 77 to 102°]", "Zn": "4 Cl (1 at 2.22, 1 at 2.27 and 2 at 2.28 Å) [ZnCl₄ tetrahedron, angles 102 to 114°]", "Cl1": "2 Zn at 2.28 Å (110° apart), 1 Li at 3.11 Å and 1 Na at 3.45 Å", "Cl2": "2 Li at 2.44 Å (100° apart) and 3 Na (1 at 2.85 and 2 at 2.86 Å)", "Cl3": "1 Li at 2.37 Å and 4 Na (2 at 2.78 and 2 at 2.88 Å)", "Cl4": "1 Zn at 2.27 Å, 2 Li at 2.79 Å and 3 Na (2 at 3.12 and 1 at 3.21 Å)", "Cl5": "1 Zn at 2.22 Å and 4 Na (2 at 3.02 and 2 at 3.28 Å)"}, "shortest_distances_of_other_pairs_Å": {"Na–Li": 3.58, "Li–Zn": 3.59, "Na–Na": 3.75, "Li–Li": 3.75, "Zn–Zn": 3.75, "Na–Zn": 3.81}, "lowest_mixture_of_other_formulas": [{"formula": "Na2ZnCl4", "space_group": "Pnma", "share_of_atoms": 0.778, "formation_energy_eV_per_atom": -1.811, "structure_is_from": "the Materials Project"}, {"formula": "LiCl", "space_group": "Fm-3m", "share_of_atoms": 0.222, "formation_energy_eV_per_atom": -2.071, "structure_is_from": "the Materials Project"}], "energy_above_that_mixture_meV_per_atom": 51}, "notes_on_the_results": {"notes": ["DFT reaches this structure both by itself and after a learned potential has taken the relaxation's first steps. No distortion of lower symmetry was looked for, except any that an order of spins or orbitals brings, so the crystal may be unstable against one.", "The crystal's relaxation moved far from the starting structure.", "Through its 7 Cl, Na1 shares faces with 2 Na, edges with 4 Na and 3 Li, and corners with 4 Na, 2 Li and 3 Zn. Through its 8 Cl, Na2 shares faces with 2 Na, edges with 4 Na, 3 Li and 2 Zn, and corners with 4 Na, 3 Li and 2 Zn. Through its 6 Cl, Li shares edges with 6 Na, 2 Li and 2 Zn, and corners with 5 Na. Through its 4 Cl, Zn shares edges with 2 Na and 2 Li, and corners with 5 Na and 2 Zn (Zn–Cl–Zn 110°).", "No moments survive from a start with parallel spins.", "The band gap is direct, at Γ."]}, "run_times": {"relaxation_and_ground_state": ["The learned potential PET-MAD, first guess at the structure, which DFT may not use (18 atoms): 13 s on 4 vCPUs (Intel Xeon).", "r²SCAN single point, 3 runs (18 atoms): from 32 s (20 k-points, spin-polarised) to 43 s (120 k-points) on 4 vCPUs (Intel Xeon), summing to 1.9 min.", "r²SCAN relaxation, 3 runs (18 atoms): from 41 s (20 k-points, 9 steps) to 53 s (24 k-points, 8 steps) on 4 vCPUs (Intel Xeon), summing to 2.3 min.", "r²SCAN single point with band energies (18 atoms, 24 k-points, bands at 48 k-points): 24 s on 16 vCPUs (Intel Xeon).", "r²SCAN single point with band energies (18 atoms, 24 k-points, bands at 4 k-points): 18 s on 4 vCPUs (Intel Xeon).", "Together these used 25 vCPU-minutes."]}}